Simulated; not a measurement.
{"formula": "Ti4Zn3In", "space_group": "P4/mmm", "property": "Bader charges", "method": {"name": "r²SCAN, with Bader's analysis of the density", "program": "our DFT code", "known_error": "In our tests on over 100 crystals, our DFT code's and VASP's mean charges of an element differed by 0.01 e in the median, and by about 0.3 e at most, in perchlorates, where our DFT code's match a calculation with all the electrons."}, "notes": ["Sites are numbered by element in the order of the structure's list, and are given only where an element's atoms differ by 0.05 e or more.", "A Bader charge is not an oxidation state: in a salt it's usually smaller, and in an alloy it also counts how the atoms share the space.", "Our own script averages the atoms' charges, and gives any maximum of the density on a bond between two like atoms of a non-metal or metalloid to those atoms.", "Electrons between the atoms, as in an electride, count as an atom's unless the density has a maximum there.", "The remaining notes are on the crystal's structure and ground state.", "r²SCAN can give a metal moments that are too large, or that the real one lacks, and can choose the wrong order."], "values": {"mean_charges_e": {"Ti": 0.97, "Zn": -0.98, "In": -0.94}, "charges_of_unlike_sites_e": {"Zn1": -1.07, "Zn2": -0.82, "Zn3": -1.06}, "mean_basin_volumes_Å3": {"Ti": 12.7, "Zn": 18.8, "In": 23.6}}, "structure": {"cell": {"a": 4.003, "c": 8.163}, "sites": [["Ti", "4i", 0, 0.5, 0.2355], ["Zn", "1a", 0, 0, 0], ["Zn", "1b", 0, 0, 0.5], ["Zn", "1c", 0.5, 0.5, 0], ["In", "1d", 0.5, 0.5, 0.5]], "relaxed_in": "r²SCAN", "starting_structure": "a calculated one from the Alexandria database"}, "ground_state": {"method": "r²SCAN", "program": "our DFT code", "energy_above_hull_meV_per_atom": 0, "magnetic_order": "antiferromagnetic"}, "run_times": {"this_property": ["Our DFT code, r²SCAN single point with Bader charges (16 atoms, 324 k-points, spin-polarised): 24 s on 16 vCPUs (AMD EPYC)."]}}